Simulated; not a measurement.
{"formula": "AgGaTe2", "space_group": "P-4m2", "property": "piezoelectric response", "method": {"name": "r²SCAN+rVV10, from the Berry phases and stresses of strained cells, the Born charges and the vibrations at Γ, at 0 K, with the response to a field in r²SCAN", "program": "dft", "known_error": "In our tests of r²SCAN on three crystals like wurtzite, d₃₃ was 2 to 20% from the measured one, and a soft crystal's coefficients, or those whose electrons' and atoms' parts largely cancel, can be much further off."}, "notes": ["The coefficients are the independent ones of one domain, in Voigt's notation, with x along a and y in the plane of a and b. e is for a held strain, and d for a free crystal.", "The values leave out spin–orbit coupling.", "The remaining notes are on the crystal's structure and ground state.", "r²SCAN+rVV10 puts Cu's and Ag's filled d levels too high, so such a compound's gap is typically 0.6 to 1.1 eV too narrow, and can close."], "caution": "Some of these results are doubtful; see the notes after them.", "structure": {"cell": {"a": 4.306, "c": 6.51}, "sites": [["Ag", "1a", 0, 0, 0], ["Ga", "1c", 0.5, 0.5, 0.5], ["Te", "2g", 0, 0.5, 0.262]], "relaxed_in": "r²SCAN+rVV10", "starting_structure": "a calculated one from the Materials Project"}, "values": {"largest_longitudinal_e_C_per_m2": null, "largest_longitudinal_d_pC_per_N": null, "largest_shear_d_pC_per_N": null, "size_of_hydrostatic_d_pC_per_N": null, "largest_longitudinal_g_mV_m_per_N": null, "largest_thickness_coupling_k2_percent": null, "largest_shear_thickness_coupling_k2_percent": null, "largest_clamped_film_e31f_C_per_m2": null, "largest_harvesting_figure_GPa": null, "e_C_per_m2": null, "d_pC_per_N": null}, "ground_state": {"method": "r²SCAN+rVV10", "program": "dft", "energy_above_hull_meV_per_atom": 32, "magnetic_order": "none"}, "notes_on_the_results": {"notes": ["The numbers that follow are only as calculated, and are too unsure to count as results. In r²SCAN+rVV10 the gap is only 0.09 eV, under our limit of 0.1 eV, below which the response to a field may not be converged. A small error in the forces would change the coefficients e by more than a quarter, mostly through the vibration at 27 cm⁻¹. That vibration's kinetic energy is 46% Te, 33% Ag and 21% Ga.", "Piezoelectric stress coefficients, with x along a and y in the plane of a and b: e₁₅ = 0.02 and e₃₁ = −0.02 C/m². Strain coefficients, for a free crystal, as calculated but too unsure to count: d₁₅ = 1.1 and d₃₁ = −0.3 pC/N.", "Elastic constants, with the atoms free and no field: C₁₁ = 76.9, C₁₂ = 27.1, C₁₃ = 42.5, C₃₃ = 68.4, C₄₄ = 18.5 and C₆₆ = 8.9 GPa.", "The longitudinal e is largest in size along (x, y, z) = (0.82, 0.00, 0.58), at +0.01 C/m². Of that, +0.81 comes from the electrons with the atoms held, and −0.80 from the atoms' shifts.", "A plate's most nearly longitudinal thickness vibration has a coupling k² of under 0.1%, however the plate is cut. A shear thickness vibration's k² is under 0.1% in any cut.", "In a film that its substrate holds in the plane, the transverse coefficient e₃₁,f, which is the charge on its faces for a stretch in the plane, is up to 0.02 C/m² in size, with the film's normal along (x, y, z) = (0.69, 0.00, 0.73). The harvesting figure e₃₁,f²/ε is under 0.1 GPa.", "The strain coefficients d are too unsure to count one by one, since together they would change by more than a quarter with C₁₁, C₂₂, … C₆₆ each 1 GPa stiffer and the vibrations stiffer by their likely error. Most of that change comes from the vibrations, the lowest of which is at 27 cm⁻¹. So stiffened, the largest shear coefficient would be 2.3 pC/N. The largest longitudinal d is less sensitive, and is 0.3 pC/N in size, with the field along (x, y, z) = (0.82, 0.00, 0.58). A plate's largest voltage coefficient g is less sensitive, and is 2.4 mV m/N in size, with the field along (x, y, z) = (0.79, 0.00, 0.61). The crystal isn't polar, so an equal pressure on all sides gives no polarisation.", "No total e here reaches 0.1 C/m², and two programs' values can differ by 0.02 C/m², so e and the figures that follow from it are rough.", "Those oversensitive figures came out as follows: the largest shear coefficient 1.1 pC/N.", "The remaining notes are on the crystal's structure and ground state.", "The crystal lies 32 meV per atom above another structure of this formula, a measured one (COD 1509354) in space group I-42d."]}, "run_times": {"this_property": ["r²SCAN+rVV10 finite-difference Γ-point phonons with their ground state (4 atoms, 288 k-points): 21 s on 16 vCPUs (AMD EPYC).", "r²SCAN DFPT permittivity and Born charges with their ground state (4 atoms, 288 k-points, 3,179-point k-mesh for the density and further k-points of its own for the field's response): 89 s on 4 vCPUs (AMD EPYC).", "r²SCAN+rVV10 single point with Berry-phase polarisation, 5 runs (4 atoms, 847 k-points): 36 to 79 s each on 4 vCPUs (AMD EPYC), summing to 5.0 min.", "Together these used 31 vCPU-minutes."]}}